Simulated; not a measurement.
{"formula": "Hf3N", "space_group": "P6_322", "property": "electric field gradients and quadrupole couplings", "method": {"name": "r²SCAN", "program": "dft", "known_error": "In our tests on 74 crystals, 83 quadrupole couplings of various elements lay typically 10% from the measured ones, and within 25% four times in five, though small ones can be far off."}, "notes": ["The gradients are for atoms at rest. Vzz is the tensor's principal value of largest size. A coupling is the size of eQVzz/h, for the isotope's tabulated quadrupole moment Q (Stone, IAEA, INDC(NDS)-0833, 2021).", "Spin–orbit coupling is left out, which can move the gradients at and beside Hf. In our tests it moved some heavy elements' by next to nothing, and Bi's in Bi₂Se₃ by over half."], "caution": "Some of these results are doubtful; see the notes after them.", "structure": {"cell": {"a": 5.562, "c": 5.187}, "sites": [["Hf", "6g", 0.3464, 0, 0], ["N", "2c", "1/3", "2/3", 0.25]], "relaxed_in": "r²SCAN", "starting_structure": "a calculated one from the Alexandria database"}, "values": {"sites": {"Hf": {"Vzz_1e21_V_per_m2": -19.4, "asymmetry": 0.01, "isotope": "177Hf", "quadrupole_coupling_size_MHz": 1577, "highest_NQR_line_MHz": 338}, "N": {"Vzz_1e21_V_per_m2": -0.18, "asymmetry": 0.0, "Vzz_axis": "along c", "isotope": "14N", "quadrupole_coupling_size_MHz": 0.088, "highest_NQR_line_MHz": 0.066}}}, "ground_state": {"method": "r²SCAN", "program": "dft", "energy_above_hull_meV_per_atom": 0, "magnetic_order": "none"}, "notes_on_the_results": {"notes": ["By Löwdin's projections, N's p orbital along the axis of Vzz holds 1.41 electrons, and the two across it 1.40 each on average. These counts move charge from anions to cations, so they compare only between sites with like neighbours, and to about 0.03 electron. In our tests an imbalance of under 0.2 electron followed the gradient poorly.", "At Hf, a coarser mesh of k-points may change the gradient by up to a quarter, or by 0.04 × 10²¹ V/m² where it is small."]}, "run_times": {"this_property": ["r²SCAN single point with electric field gradients (8 atoms, 3,600 k-points): 41 s on 16 vCPUs (Intel Xeon).", "r²SCAN single point with electric field gradients (8 atoms, 12×12×12 k-mesh): 38 s on 4 vCPUs (AMD EPYC).", "r²SCAN single point (8 atoms, 810 k-points): 35 s on 4 vCPUs (AMD EPYC).", "Together these used 16 vCPU-minutes."]}}